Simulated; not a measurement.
{"formula": "Mg4AgAu2", "space_group": "R-3m", "property": "Mössbauer parameters", "of": {"nucleus": "197Au"}, "method": {"name": "r²SCAN", "program": "dft", "known_error": "Those of linear gold(I) were 11 to 38% too small, and those of square-planar gold(III) up to 1.9 mm/s off, most of all where the measured one is near zero."}, "notes": ["Spin–orbit coupling is left out, which can move the gradients at and beside Au. In our tests it moved some heavy elements' by next to nothing, and Bi's in Bi₂Se₃ by over half.", "The line was fitted to shifts from −1.47 to +2.45 mm/s, so one outside that range may be further off."], "structure": {"cell": {"a": 4.605, "c": 21.975}, "sites": [["Mg", "6c", 0, 0, 0.1287], ["Mg", "6c", 0, 0, 0.3814], ["Ag", "3a", 0, 0, 0], ["Au", "6c", 0, 0, 0.2527]], "relaxed_in": "r²SCAN", "starting_structure": "a calculated one from the Alexandria database"}, "values": {"sites": {"Au": {"isomer_shift_mm_per_s": null, "quadrupole_splitting_mm_per_s": 0.19, "Vzz_1e21_V_per_m2": 1.77, "asymmetry": 0, "Vzz_axis": "along c (towards a neighbouring Mg)"}}}, "ground_state": {"method": "r²SCAN", "program": "dft", "energy_above_hull_meV_per_atom": 0, "magnetic_order": "none"}, "notes_on_the_results": {"notes": ["The parameters are for atoms at rest. Velocities are for the γ ray of 77.3 keV. The splitting has the sign of eQVzz, for the ground level's tabulated quadrupole moment Q of +547 mb (Stone, IAEA, INDC(NDS)-0833, 2021).", "At Au the isomer shift comes out as +5.47 mm/s.", "At Au, a coarser mesh of k-points changes the quadrupole splitting by 0.01 mm/s.", "By Löwdin's projections in the DFT code, Au's d orbitals hold 9.83 electrons, and dxy + dx²−y² − (dxz + dyz)/2 − dz² is 0.00, with z along the axis of Vzz. These counts move charge from anions to cations, so they compare only between sites with like neighbours, and to about 0.03 electron. A positive imbalance makes Vzz more positive, but uneven p orbitals, which aren't counted, often outweigh it.", "The isomer shift is against a source in Pt, from the density at the nucleus by a straight line that is fitted to the measured shifts of 12 sites. It misses those by nearly a fifth of their range, so the shift isn't given as a value."]}, "run_times": {"this_property": ["r²SCAN single point with electric field gradients (7 atoms, 2,916 k-points): 54 s on 4 vCPUs (Intel Xeon).", "r²SCAN single point with electric field gradients on a coarser k-mesh as a check (7 atoms, 1,372 k-points): 22 s on 4 vCPUs (Intel Xeon).", "r²SCAN single point (7 atoms, 864 k-points): 23 s on 4 vCPUs (AMD EPYC).", "Together these used 6.6 vCPU-minutes."]}}